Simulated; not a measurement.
{"material": "amorphous SiO₂/largely crystalline HfO₂ with an oxide layer of 75% Ho and 25% Ce", "family": "dipole layers between amorphous silica and largely crystalline hafnia", "design": {"dopant": "Ho", "codopant": "Ce", "share": 25}, "added_cations_1e14_per_cm2": {"Ce": 1.81, "Ho": 5.44}, "method": "Learned potentials made this structure. NEP89 quenched the two films, and PET-MAD relaxed them, and then, with every mass set to 25 u, melted the middle of the stack at 5000 K, held it at 3200 K for 4.5 ps, cooled it to 1400 K in 9 ps and then to 100 K, and relaxed it. r²SCAN in our DFT code at 500 eV (PAW, Γ point, dipole correction) then relaxed it for up to 12 steps, towards 0.12 eV/Å. Atoms tagged 0 stayed where the potentials put them, and those tagged 2 moved as one body. The undoped stacks' and crystalline oxides' values were calculated beforehand in our DFT code, with the same PAW files. A threshold shift is the vacuum step of a blank, which is the same stack with a layer of HfO₂, less this stack's. The learned potential is poor for open 4f shells, so it melted Y in place of Ho, and only the DFT relaxation tells the two apart. There Ho is trivalent, with its 4f electrons held in the core, so their levels are left out of the gap.", "check_against_measurements": "This method missed its check: for six elements, differences between mean shifts were 0.32 V off, where 0.25 was allowed and predicting no change gives 0.44. That supports a large change's direction, and not its size. The other quantities are unchecked. No measured shift was compared for Ce. No measured shift was compared for Ho.", "limits": "There is no silicon channel, gate metal or fixed charge, and the layer was put at the interface by hand. The potentials have no explicit long-range electrostatics. PET-MAD's energies favour large dipoles more than r²SCAN's do, so it probably exaggerates differences between layers. The slab's free faces can set its gap. The melt's height is fixed by an assumed volume for each oxide, which the added thickness mostly repeats.", "note": "This is one small glass. Its step scatters from glass to glass by 0.6 to 1.2 V, depending on the layer, so only the mean of many is a prediction. A state's shares are as our DFT code divides it among the atoms, and another division would give other shares.", "caution": "Some of these results are doubtful; see the notes after them.", "zero_of_the_shifts": "The blank only adds HfO₂ to HfO₂, which should shift nothing, yet its vacuum step lies 0.26 ± 0.05 V from that of the stack with no layer, for an unknown cause. So the zero of these shifts is unsure by about that much, and those from the blank were mostly more negative than the measured ones.", "threshold_shift_of_all_cells_V": {"mean": -0.411, "standard_error": 0.067, "cells": 126, "mean_from_the_stack_with_no_layer": -0.133}, "r2SCAN": {"vacuum_step_hafnia_less_silica_eV": -1.967, "slab_gap_eV": 1.474, "highest_filled_state_shares": {"O": 0.95, "Si": 0.03, "Hf": 0.0, "Ce": 0.01, "Ho": 0.01}, "lowest_empty_state_shares": {"O": 0.03, "Si": 0.0, "Hf": 0.0, "Ce": 0.96, "Ho": 0.0}, "threshold_shift_V": 0.265, "largest_force_left_eV_per_angstrom": 0.086, "dopants": {"Ce": {"effective_coordination_number": 5.11, "oxygen_bond_angstrom": 2.246, "share_of_its_oxygens_on_Si": 0.42, "share_of_its_oxygens_on_Hf": 0.5}, "Ho": {"effective_coordination_number": 4.92, "oxygen_bond_angstrom": 2.235, "share_of_its_oxygens_on_Si": 0.54, "share_of_its_oxygens_on_Hf": 0.42}}, "Si_O_Si_bridges": 41, "oxygens_on_one_Si": 14, "O_O_bonds": 0}, "structure_from_the_learned_potentials": {"cell_angstrom": [10.5, 10.5, 29.0], "elements": "O O O O O Si Si Si Si O Si Si O O O O O O O O Si Si O O Si Si O O O O Si O O Si Si O O Si O O Si Si Si Si O Si O O O O O O Si Si O O O Si O O O O O Si O O O O O Si O O Hf O Hf Hf Hf Hf O O O O O O O O O O O Hf O O O O O O O O O O O O O O Hf Hf Hf O O O O O Hf Hf Hf O O O O O Hf Hf Hf Hf Hf Hf O Hf O Hf Hf O O O O O Hf Hf O O Hf O O O Ce O Ho Ho Ce O O O O O O Ho Ho O O O Ho Ho O O O", "tags": "011010011110010011100101011000111100001111111011100001110000000000111001221111211121211221222121121212211212212121211212122122221122111121222112111111111111111111111", "positions_angstrom": [[1.5, 6.109, 8.532], [8.379, 1.5, 11.927], [0.382, 0.62, 11.592], [9.453, 1.032, 5.205], [2.825, 8.73, 12.239], [4.208, 8.184, 6.21], [9.647, 2.476, 6.0], [1.493, 7.898, 15.387], [9.287, 0.268, 11.312], [4.665, 10.353, 11.247], [7.889, 4.94, 9.351], [3.072, 6.487, 8.399], [7.533, 4.379, 7.902], [10.401, 3.814, 16.24], [8.498, 3.562, 5.587], [2.8, 2.696, 7.524], [2.157, 1.48, 9.797], [0.308, 3.245, 10.913], [5.887, 6.083, 12.043], [9.347, 2.106, 7.563], [7.524, 4.675, 6.315], [1.028, 3.981, 12.238], [7.769, 8.031, 7.644], [2.131, 2.685, 12.277], [6.704, 9.218, 7.674], [0.019, 6.742, 8.907], [0.375, 8.202, 14.239], [3.265, 4.152, 5.44], [8.193, 6.123, 5.931], [9.105, 8.671, 5.404], [1.271, 1.905, 11.08], [6.384, 1.487, 10.278], [9.155, 0.444, 9.696], [7.27, 2.466, 11.241], [9.963, 10.041, 5.717], [0.976, 9.902, 5.197], [5.645, 8.907, 6.489], [2.952, 1.328, 8.389], [6.477, 3.237, 12.465], [0.133, 3.832, 13.606], [5.217, 5.851, 10.473], [4.088, 9.63, 12.588], [10.355, 2.869, 14.881], [5.383, 4.461, 12.453], [6.603, 5.941, 9.629], [2.338, 2.895, 5.968], [8.767, 2.528, 14.899], [3.95, 6.638, 9.826], [7.882, 3.693, 10.375], [3.351, 7.867, 7.564], [0.69, 3.065, 5.836], [9.98, 10.101, 7.339], [4.397, 5.188, 6.078], [5.411, 0.241, 9.865], [6.03, 9.365, 9.197], [4.684, 4.366, 10.949], [5.934, 4.643, 5.875], [2.359, 10.478, 5.812], [3.961, 5.355, 7.647], [3.424, 9.337, 5.39], [2.252, 0.192, 7.444], [2.692, 1.472, 5.218], [4.458, 0.77, 8.653], [8.807, 7.499, 6.537], [10.143, 7.243, 7.4], [4.354, 6.725, 5.463], [8.808, 9.347, 11.912], [1.412, 5.512, 12.104], [9.326, 5.677, 9.344], [9.003, 0.622, 8.12], [7.481, 0.161, 7.691], [0.221, 7.752, 10.113], [3.986, 4.992, 23.374], [5.136, 3.241, 23.799], [8.166, 8.461, 19.673], [5.137, 2.903, 17.697], [0.394, 6.721, 18.566], [0.155, 10.256, 18.387], [10.386, 3.25, 23.803], [4.292, 8.456, 17.931], [2.24, 9.304, 15.871], [1.585, 3.218, 20.027], [2.694, 3.248, 23.75], [3.768, 0.12, 13.875], [5.456, 4.992, 21.985], [6.731, 1.348, 18.099], [1.859, 5.051, 18.065], [5.455, 8.494, 21.982], [10.382, 10.249, 23.798], [5.48, 10.118, 18.345], [7.94, 10.248, 23.748], [7.982, 8.497, 21.791], [5.457, 1.495, 21.98], [5.336, 6.709, 16.12], [2.691, 10.245, 23.745], [1.471, 8.589, 18.432], [4.072, 1.14, 17.923], [2.735, 1.5, 21.79], [7.195, 3.321, 20.05], [2.733, 8.499, 21.786], [9.821, 4.837, 18.63], [5.133, 10.244, 23.795], [5.131, 6.742, 23.797], [7.361, 5.562, 17.816], [5.618, 6.756, 18.15], [1.321, 10.25, 22.272], [2.861, 1.385, 19.632], [7.984, 4.996, 21.793], [10.382, 6.746, 23.799], [4.151, 6.684, 19.702], [7.939, 6.75, 23.748], [5.523, 10.347, 16.254], [6.574, 3.244, 22.273], [7.997, 1.438, 19.688], [1.324, 3.25, 22.274], [6.888, 8.503, 18.056], [6.792, 6.745, 20.085], [7.986, 1.5, 21.792], [6.763, 10.194, 20.113], [7.943, 3.248, 23.75], [3.135, 4.9, 19.624], [3.984, 8.493, 23.371], [9.234, 8.497, 23.376], [8.126, 5.169, 19.672], [6.57, 6.744, 22.274], [9.237, 4.996, 23.377], [2.69, 6.749, 23.741], [3.989, 1.494, 23.374], [1.656, 6.671, 20.156], [0.558, 3.316, 18.146], [6.572, 10.245, 22.273], [0.205, 8.499, 21.986], [8.126, 6.66, 14.717], [4.138, 3.083, 19.617], [9.367, 10.451, 16.741], [4.625, 4.532, 13.825], [9.238, 1.499, 23.377], [3.009, 8.426, 19.673], [0.207, 1.503, 21.986], [2.735, 4.994, 21.788], [1.319, 6.748, 22.27], [9.258, 10.222, 19.805], [6.527, 3.212, 16.273], [0.205, 4.998, 21.984], [9.008, 8.32, 15.889], [7.752, 9.472, 14.686], [7.335, 8.077, 13.004], [3.811, 5.171, 15.661], [2.861, 1.038, 15.665], [2.764, 6.98, 14.985], [1.472, 10.411, 20.151], [9.546, 8.306, 18.123], [1.514, 1.386, 17.926], [4.602, 4.904, 17.93], [0.965, 1.706, 15.01], [4.482, 8.602, 15.414], [8.059, 4.64, 15.872], [9.591, 2.055, 18.708], [3.683, 2.995, 16.238], [4.062, 10.164, 19.9], [1.046, 7.653, 12.087], [7.523, 0.974, 15.859], [5.299, 8.706, 13.259], [9.37, 6.81, 20.033], [0.546, 7.086, 16.475]]}, "structure_after_r2SCAN": {"cell_angstrom": [10.5, 10.5, 29.0], "elements": "O O O O O Si Si Si Si O Si Si O O O O O O O O Si Si O O Si Si O O O O Si O O Si Si O O Si O O Si Si Si Si O Si O O O O O O Si Si O O O Si O O O O O Si O O O O O Si O O Hf O Hf Hf Hf Hf O O O O O O O O O O O Hf O O O O O O O O O O O O O O Hf Hf Hf O O O O O Hf Hf Hf O O O O O Hf Hf Hf Hf Hf Hf O Hf O Hf Hf O O O O O Hf Hf O O Hf O O O Ce O Ho Ho Ce O O O O O O Ho Ho O O O Ho Ho O O O", "tags": "011010011110010011100101011000111100001111111011100001110000000000111001221111211121211221222121121212211212212121211212122122221122111121222112111111111111111111111", "positions_angstrom": [[1.5, 6.109, 8.532], [8.344, 1.5, 11.914], [0.333, 0.619, 11.606], [9.453, 1.032, 5.205], [2.779, 8.765, 11.884], [4.208, 8.184, 6.21], [9.647, 2.476, 6.0], [1.388, 7.922, 15.119], [9.247, 0.265, 11.288], [4.732, 10.453, 11.202], [7.898, 4.952, 9.342], [3.072, 6.487, 8.399], [7.533, 4.379, 7.902], [10.157, 3.924, 15.95], [8.498, 3.562, 5.587], [2.8, 2.696, 7.524], [2.156, 1.417, 9.796], [0.297, 3.208, 10.74], [5.786, 5.993, 11.984], [9.347, 2.106, 7.563], [7.524, 4.675, 6.315], [0.976, 3.992, 12.047], [7.769, 8.031, 7.644], [2.055, 2.692, 12.215], [6.704, 9.218, 7.674], [0.018, 6.74, 8.887], [0.284, 8.252, 13.968], [3.265, 4.152, 5.44], [8.193, 6.123, 5.931], [9.105, 8.671, 5.404], [1.225, 1.868, 11.026], [6.441, 1.524, 10.171], [9.168, 0.485, 9.686], [7.262, 2.476, 11.203], [9.963, 10.041, 5.717], [0.976, 9.902, 5.197], [5.645, 8.907, 6.489], [2.952, 1.328, 8.389], [6.389, 3.19, 12.413], [-0.015, 3.908, 13.352], [5.204, 5.8, 10.393], [4.032, 9.595, 12.366], [10.186, 2.941, 14.614], [5.256, 4.373, 12.323], [6.618, 5.97, 9.61], [2.338, 2.895, 5.968], [8.619, 2.546, 14.602], [3.946, 6.639, 9.818], [7.885, 3.739, 10.405], [3.351, 7.867, 7.564], [0.69, 3.065, 5.836], [9.98, 10.101, 7.339], [4.397, 5.188, 6.078], [5.461, 0.276, 9.808], [6.046, 9.362, 9.198], [4.68, 4.284, 10.771], [5.934, 4.643, 5.875], [2.359, 10.478, 5.812], [3.961, 5.355, 7.647], [3.424, 9.337, 5.39], [2.252, 0.192, 7.444], [2.692, 1.472, 5.218], [4.458, 0.77, 8.653], [8.807, 7.499, 6.537], [10.143, 7.243, 7.4], [4.354, 6.725, 5.463], [8.71, 9.339, 11.795], [1.418, 5.501, 11.892], [9.338, 5.674, 9.347], [9.003, 0.622, 8.12], [7.481, 0.161, 7.691], [0.17, 7.794, 10.055], [3.921, 4.968, 22.976], [5.071, 3.217, 23.401], [8.092, 8.45, 19.282], [5.052, 2.877, 17.334], [0.314, 6.688, 18.214], [0.076, 10.237, 18.02], [10.321, 3.226, 23.405], [4.231, 8.434, 17.557], [2.11, 9.322, 15.633], [1.52, 3.2, 19.625], [2.629, 3.224, 23.352], [3.644, 0.034, 13.664], [5.391, 4.968, 21.587], [6.677, 1.323, 17.696], [1.83, 5.026, 17.63], [5.39, 8.47, 21.585], [10.317, 10.225, 23.4], [5.41, 10.103, 17.974], [7.876, 10.224, 23.35], [7.918, 8.473, 21.393], [5.392, 1.471, 21.582], [5.219, 6.666, 15.774], [2.626, 10.221, 23.348], [1.394, 8.551, 18.096], [4.0, 1.108, 17.554], [2.67, 1.476, 21.393], [7.124, 3.297, 19.644], [2.668, 8.475, 21.388], [9.834, 4.763, 18.439], [5.068, 10.22, 23.398], [5.066, 6.718, 23.4], [7.363, 5.558, 17.407], [5.563, 6.732, 17.784], [1.256, 10.226, 21.875], [2.79, 1.361, 19.252], [7.919, 4.972, 21.395], [10.317, 6.722, 23.401], [4.093, 6.663, 19.323], [7.874, 6.726, 23.351], [5.426, 10.34, 15.902], [6.51, 3.22, 21.875], [7.937, 1.42, 19.286], [1.26, 3.226, 21.877], [6.826, 8.483, 17.652], [6.725, 6.72, 19.686], [7.921, 1.476, 21.394], [6.695, 10.178, 19.715], [7.878, 3.224, 23.352], [3.07, 4.876, 19.236], [3.919, 8.469, 22.973], [9.169, 8.473, 22.978], [8.071, 5.141, 19.286], [6.506, 6.72, 21.876], [9.172, 4.972, 22.979], [2.625, 6.725, 23.344], [3.924, 1.47, 22.976], [1.606, 6.62, 19.765], [0.496, 3.289, 17.753], [6.507, 10.221, 21.875], [0.14, 8.475, 21.588], [8.009, 6.662, 14.356], [4.064, 3.052, 19.256], [9.24, 10.433, 16.38], [4.372, 4.429, 13.615], [9.173, 1.475, 22.98], [2.951, 8.396, 19.291], [0.142, 1.479, 21.589], [2.67, 4.97, 21.391], [1.254, 6.724, 21.872], [9.184, 10.204, 19.435], [6.364, 3.205, 15.878], [0.14, 4.974, 21.586], [8.89, 8.319, 15.559], [7.579, 9.431, 14.404], [7.218, 8.024, 12.733], [3.633, 5.185, 15.418], [2.731, 1.061, 15.353], [2.657, 7.021, 14.675], [1.392, 10.399, 19.764], [9.486, 8.307, 17.765], [1.451, 1.355, 17.554], [4.57, 4.88, 17.598], [0.805, 1.805, 14.826], [4.367, 8.586, 15.148], [7.872, 4.641, 15.443], [9.542, 2.003, 18.312], [3.514, 3.013, 15.977], [3.992, 10.142, 19.529], [1.059, 7.619, 11.939], [7.412, 0.942, 15.49], [5.178, 8.614, 13.04], [9.288, 6.806, 19.653], [0.447, 7.057, 16.15]]}, "notes_on_the_results": {"known_limit": "Where our DFT code holds a lanthanide's 4f shell in the core, it uses pslibrary's PAW files with an added f projector. That projector was set by agreement with VASP, so a repeat in VASP isn't wholly independent. "}, "run_times": ["melt and quench of 2 cells with the learned potential PET-MAD, 64 runs (165 atoms): 2,097 to 5,542 s each on 4 vCPUs (AMD EPYC, Intel Xeon).", "r²SCAN relaxation in our DFT code, 128 runs (165 atoms): 341 to 6,477 s each on 16 vCPUs (AMD EPYC, Intel Xeon).", "HSE06 single point in our DFT code, 4 runs (165 atoms): 601 to 777 s each on 16 vCPUs (AMD EPYC)."]}